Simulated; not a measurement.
{"material": "TiSb₂ on Ge(110)", "family": "metallic compounds on silicon and germanium", "design": {"semiconductor": "Ge", "face": "(110)", "contact": "TiSb2"}, "name": "TiSb₂ on Ge(110)", "semiconductor": "Ge", "semiconductor_face": "(110)", "contact": "TiSb2", "contact_structure": "relaxed from COD 8100156", "contact_space_group": "I4/mcm", "spin": "none, so any magnetic order is left out", "terminating_element": null, "segregated_element": null, "method": "Periodic cells of alternating semiconductor and contact, each with two interfaces and its own orientation of the contact, which takes the strain. The learned potential PET-MAD chose each cell's endings and arrangement. Our DFT code then relaxed all but the semiconductor's middle in r²SCAN (PAW, 480 eV). A barrier joins r²SCAN's Fermi level to the bulk's HSE06 band edges through the electrostatic potential in that middle, with spin–orbit coupling in the valence edge. It and the interface energy are means of the cell's two interfaces. The interface energy is against the bulk semiconductor and the strained contact, whose strain energy is the learned potential's, at the chemical potentials given, which are in the middle of any range that is left free, and against the pure element for any added atoms. That with no reservoir has each cell at the potentials that favour it least, of those that the two crystals allow. A relaxation has settled once its forces are under 0.12 eV/Å and the next step promises under 0.03 eV, or once they are under 0.35 eV/Å and two steps have gained under 0.03 eV.", "check_against_measurements": {"summary": "This method failed its comparison with measurements on such contacts. Against published barriers of 12 compound contacts on Si and Ge, half of them sputtered nitrides and most with one reading, it was 0.30 eV off (root mean square). The difference between two contacts was 0.36 eV off, which is worse than the 0.26 eV of predicting none, and had the right sign in only 7 of 18 pairs that differ by 0.2 eV or more. Three of the nitrides, including the worst miss, had an amorphous layer at the interface, which the calculation lacks, but it fails without them too. SiGe and interface energies are unchecked. So these values are this method's, and aren't known to be a real contact's.", "properties": {}}, "known_limit": "In the comparison with measurements, six of the seven contacts on Ge whose electron barriers were calculated under 0.35 eV measure 0.49 to 0.60 eV. So a low calculated electron barrier on Ge, or a high one for holes, is probably not a real contact's.", "notes": ["every interface is clean and at 0 K; the search lets the outer 3 to 4 Å of each crystal mix, which for a reactive metal can take up most or all of the contact, as that may be only 11 Å thick", "the search is short and can miss the lowest arrangement, and the barriers have no image lowering or band bending", "the k-mesh is shifted to leave out the zone's centre, so states at a band's very edge aren't sampled; a negative barrier means that the Fermi level lies in the band, and its size is rough", "VASP supplied the band edges' small steps from the k-mesh to the true extrema, and the spin–orbit shift"], "caution": "Some of these results are doubtful; see the notes after them.", "electron_barrier_eV": 0.52, "hole_barrier_eV": 0.13, "hse06_band_gap_eV": 0.65, "interface_energy_J_per_m2": 0.94, "interface_energy_with_no_reservoir_J_per_m2": 1.1, "values_are": "means over the cells", "cells_without_a_result": 0, "barrier_standard_error_eV": 0.07, "barrier_standard_error_is": "from the 0.14 eV by which such a contact's cells usually scatter", "chemical_potentials_against_the_elements_eV": {"Ge": 0.0, "Ti": -0.63, "Sb": -0.32}, "cells": [{"contact_face": "(100)", "contact_strains_percent": [-0.1, -2.2], "area_angstrom2": 113.9, "formula": "Ge125Sb48Ti34", "electron_barrier_eV": 0.51, "hole_barrier_eV": 0.14, "interface_energy_J_per_m2": 0.98, "rough_electron_barriers_at_the_semiconductors_upper_and_lower_faces_from_the_field_in_its_middle_eV": [0.64, 0.37], "depth_of_the_deepest_atom_whose_bonding_differs_from_the_bulks_angstrom": 4.1, "k_mesh": [6, 2, 1], "largest_force_eV_per_angstrom": 0.151, "relaxation_settled": true, "thickest_mixed_layer_angstrom": 1.3, "contact_atoms": 82, "contact_atoms_over_3.6_angstrom_from_the_semiconductors": 46, "structure_from_the_learned_potential": {"lattice_angstrom": [[0.0, 5.676, 0.0], [-20.067, 0.0, 0.0], [1.147, 1.076, 39.904]], "species": ["Sb", "Sb", "Sb", "Sb", "Sb", "Sb", "Sb", "Sb", "Sb", "Sb", "Sb", "Sb", "Ti", "Ti", "Ti", "Ti", "Ti", "Ti", "Ge", "Ge", "Ge", "Ge", "Ge", "Ge", "Ge", "Ti", "Ti", "Ge", "Ge", "Ge", "Ge", "Ge", "Ge", "Ge", "Ge", "Ge", "Ge", "Ge", "Ge", "Ge", "Ge", "Ge", "Ge", "Ge", "Ge", "Ge", "Ge", "Ge", "Ge", "Ge", "Ge", "Ge", "Ge", "Ge", "Ge", "Ge", "Ge", "Ge", "Ge", "Ge", "Ge", "Ge", "Ge", "Ge", "Ge", "Ge", "Ge", "Ge", "Ge", "Ge", "Ge", "Ge", "Ge", "Ge", "Ge", "Ge", "Ge", "Ge", "Ge", "Ge", "Ge", "Ge", "Ge", "Ge", "Ge", "Ge", "Ge", "Ge", "Ge", "Ge", "Ge", "Ge", "Ge", "Ge", "Ge", "Ge", "Ge", "Ge", "Ge", "Ge", "Ge", "Ge", "Ge", "Ge", "Ge", "Ge", "Ge", "Ge", "Ge", "Ge", "Ge", "Ge", "Ge", "Ge", "Ge", "Ge", "Ge", "Ge", "Ge", "Ge", "Ge", "Ge", "Ge", "Ge", "Ge", "Ge", "Ge", "Ge", "Ge", "Ge", "Ge", "Ge", "Ge", "Ge", "Ge", "Ge", "Ge", "Ge", "Ge", "Ge", "Ge", "Ge", "Ge", "Ti", "Ti", "Ge", "Ge", "Ti", "Ti", "Ti", "Ti", "Ti", "Ti", "Sb", "Sb", "Sb", "Sb", "Sb", "Sb", "Sb", "Sb", "Sb", "Sb", "Sb", "Sb", "Ti", "Ti", "Ti", "Ti", "Ti", "Ti", "Sb", "Sb", "Sb", "Sb", "Sb", "Sb", "Sb", "Sb", "Sb", "Sb", "Sb", "Sb", "Ti", "Ti", "Ti", "Ti", "Ti", "Ti", "Sb", "Sb", "Sb", "Sb", "Sb", "Sb", "Sb", "Sb", "Sb", "Sb", "Sb", "Sb", "Ti", "Ti", "Ti", "Ti", "Ti", "Ti"], "cartesian_positions_angstrom": [[-16.56, 3.821, -14.918], [-7.871, 1.064, -14.897], [-9.921, 3.938, -14.896], [-1.09, 1.052, -14.873], [-3.159, 3.933, -14.82], [-14.52, 1.026, -14.875], [-19.794, 3.901, -13.649], [-11.327, 0.98, -13.456], [-17.896, 0.977, -13.548], [-4.433, 1.1, -13.5], [-13.253, 3.835, -13.546], [-6.584, 4.009, -13.512], [-8.989, 2.516, -12.638], [-15.544, 5.193, -12.631], [-1.94, 2.602, -12.571], [-15.629, 2.394, -12.542], [-8.913, 5.349, -12.527], [-2.051, 5.406, -12.454], [-6.696, 1.375, -12.016], [-11.108, 3.761, -11.637], [-17.745, 3.941, -11.598], [-19.882, 1.172, -11.609], [-4.034, 3.651, -11.523], [-13.49, 1.082, -11.616], [-0.132, 4.445, -10.73], [-6.47, 3.752, -10.784], [-13.61, 3.829, -10.725], [-9.887, 1.597, -10.239], [-2.407, 1.758, -10.232], [-17.863, 1.82, -10.172], [-16.234, 5.582, -10.217], [-11.794, -0.009, -10.056], [-3.962, 5.55, -9.906], [-8.172, 5.501, -9.894], [-6.058, 1.136, -9.672], [-14.074, 2.726, -8.27], [-20.064, 4.31, -8.162], [-10.086, 2.776, -8.046], [-12.083, 4.244, -8.018], [-1.905, 2.764, -8.028], [-16.02, 4.303, -8.066], [-5.966, 2.883, -7.964], [-18.064, 2.904, -7.982], [-3.881, 4.186, -7.914], [-8.086, 4.126, -7.916], [-14.047, 1.419, -6.02], [-10.033, 1.419, -6.02], [-6.02, 1.419, -6.02], [-2.007, 1.419, -6.02], [-18.06, 1.419, -6.02], [-12.04, 0.0, -6.02], [-8.027, 0.0, -6.02], [-4.013, 0.0, -6.02], [0.0, 0.0, -6.02], [-16.053, 0.0, -6.02], [-12.04, 4.257, -4.013], [-8.027, 4.257, -4.013], [-4.013, 4.257, -4.013], [0.0, 4.257, -4.013], [-16.053, 4.257, -4.013], [-10.033, 2.838, -4.013], [-6.02, 2.838, -4.013], [-2.007, 2.838, -4.013], [-18.06, 2.838, -4.013], [-14.047, 2.838, -4.013], [-10.033, 1.419, -2.007], [-6.02, 1.419, -2.007], [-2.007, 1.419, -2.007], [-18.06, 1.419, -2.007], [-14.047, 1.419, -2.007], [-8.027, 0.0, -2.007], [-4.013, 0.0, -2.007], [0.0, 0.0, -2.007], [-16.053, 0.0, -2.007], [-12.04, 0.0, -2.007], [-8.027, 4.257, 0.0], [-4.013, 4.257, 0.0], [0.0, 4.257, 0.0], [-16.053, 4.257, 0.0], [-12.04, 4.257, 0.0], [-6.02, 2.838, 0.0], [-2.007, 2.838, 0.0], [-18.06, 2.838, 0.0], [-14.047, 2.838, 0.0], [-10.033, 2.838, 0.0], [-6.02, 1.419, 2.007], [-2.007, 1.419, 2.007], [-18.06, 1.419, 2.007], [-14.047, 1.419, 2.007], [-10.033, 1.419, 2.007], [-4.013, 0.0, 2.007], [0.0, 0.0, 2.007], [-16.053, 0.0, 2.007], [-12.04, 0.0, 2.007], [-8.027, 0.0, 2.007], [-4.013, 4.257, 4.013], [0.0, 4.257, 4.013], [-16.053, 4.257, 4.013], [-12.04, 4.257, 4.013], [-8.027, 4.257, 4.013], [-2.007, 2.838, 4.013], [-18.06, 2.838, 4.013], [-14.047, 2.838, 4.013], [-10.033, 2.838, 4.013], [-6.02, 2.838, 4.013], [-2.007, 1.419, 6.02], [-18.06, 1.419, 6.02], [-14.047, 1.419, 6.02], [-10.033, 1.419, 6.02], [-6.02, 1.419, 6.02], [0.0, 0.0, 6.02], [-16.053, 0.0, 6.02], [-12.04, 0.0, 6.02], [-8.027, 0.0, 6.02], [-4.013, 0.0, 6.02], [-16.026, 4.154, 7.925], [-6.052, 2.936, 7.928], [-20.054, 4.223, 7.991], [-2.023, 2.873, 7.989], [-4.027, 4.272, 8.016], [-18.052, 2.821, 8.015], [-8.114, 4.236, 8.027], [-13.96, 2.857, 8.028], [-12.001, 4.34, 8.182], [-10.077, 2.757, 8.179], [-6.071, 1.413, 9.785], [-16.011, 5.676, 9.779], [-2.019, 1.39, 9.911], [-20.063, 0.025, 9.917], [-4.024, 5.626, 10.038], [-18.058, 1.465, 10.033], [-8.013, 5.622, 10.046], [-14.069, 1.467, 10.047], [-12.06, 5.686, 10.393], [-10.014, 1.41, 10.385], [-6.516, 2.316, 12.009], [-15.547, 4.769, 11.996], [-6.806, 4.841, 12.078], [-15.286, 2.244, 12.077], [-19.993, 4.963, 12.214], [-2.094, 2.117, 12.212], [-17.951, 3.523, 12.51], [-4.125, 3.567, 12.501], [-17.608, 0.766, 12.507], [-4.47, 0.633, 12.521], [-12.323, 4.928, 12.843], [-9.726, 2.164, 12.832], [-7.633, 0.741, 13.95], [-14.44, 0.659, 13.938], [-1.015, 0.7, 14.055], [-14.263, 3.581, 14.049], [-7.8, 3.497, 14.06], [-1.003, 3.537, 14.086], [-10.09, 5.035, 14.465], [-11.976, 2.038, 14.425], [-18.749, 2.025, 14.829], [-3.334, 5.033, 14.846], [-5.348, 2.065, 14.881], [-16.724, 5.0, 14.867], [-15.435, 2.105, 16.177], [-6.64, 4.977, 16.193], [-8.744, 2.037, 16.217], [-13.325, 5.046, 16.206], [-20.01, 4.988, 16.265], [-2.074, 2.098, 16.271], [-4.353, 3.544, 17.256], [-17.732, 3.533, 17.232], [-11.036, 3.54, 17.061], [-4.354, 0.697, 17.317], [-17.721, 0.704, 17.294], [-11.034, 0.7, 17.146], [-20.061, 2.131, 18.313], [-13.355, 2.132, 18.218], [-6.692, 2.132, 18.288], [-2.02, 4.951, 18.32], [-15.384, 4.943, 18.263], [-8.719, 4.944, 18.236], [-3.339, 2.141, 19.625], [-16.699, 2.133, 19.579], [-10.025, 2.13, 19.526], [-5.376, 4.961, 19.616], [-18.748, 4.956, 19.598], [-12.05, 4.952, 19.519], [-7.712, 0.707, 20.612], [-1.01, 0.712, 20.647], [-14.365, 0.697, 20.584], [-7.707, 3.548, 20.612], [-1.005, 3.549, 20.651], [-14.368, 3.532, 20.589], [-3.335, 4.972, 21.692], [-16.69, 4.959, 21.628], [-10.038, 4.956, 21.628], [-5.383, 2.134, 21.683], [-18.739, 2.117, 21.646], [-12.053, 2.115, 21.619], [-6.698, 4.984, 22.97], [-20.05, 4.976, 22.972], [-13.373, 4.941, 22.932], [-8.743, 2.139, 22.937], [-2.018, 2.15, 22.996], [-15.382, 2.101, 22.928], [-11.056, 3.52, 24.003], [-4.352, 3.573, 24.044], [-17.702, 3.524, 23.954], [-11.07, 0.697, 23.977], [-4.337, 0.737, 24.03], [-17.704, 0.699, 23.958]]}, "structure_relaxed_in_r2scan": {"lattice_angstrom": [[0.0, 5.676, 0.0], [-20.067, 0.0, 0.0], [1.115, 0.996, 39.951]], "species": ["Sb", "Sb", "Sb", "Sb", "Sb", "Sb", "Sb", "Sb", "Sb", "Sb", "Sb", "Sb", "Ti", "Ti", "Ti", "Ti", "Ti", "Ti", "Ge", "Ge", "Ge", "Ge", "Ge", "Ge", "Ge", "Ti", "Ti", "Ge", "Ge", "Ge", "Ge", "Ge", "Ge", "Ge", "Ge", "Ge", "Ge", "Ge", "Ge", "Ge", "Ge", "Ge", "Ge", "Ge", "Ge", "Ge", "Ge", "Ge", "Ge", "Ge", "Ge", "Ge", "Ge", "Ge", "Ge", "Ge", "Ge", "Ge", "Ge", "Ge", "Ge", "Ge", "Ge", "Ge", "Ge", "Ge", "Ge", "Ge", "Ge", "Ge", "Ge", "Ge", "Ge", "Ge", "Ge", "Ge", "Ge", "Ge", "Ge", "Ge", "Ge", "Ge", "Ge", "Ge", "Ge", "Ge", "Ge", "Ge", "Ge", "Ge", "Ge", "Ge", "Ge", "Ge", "Ge", "Ge", "Ge", "Ge", "Ge", "Ge", "Ge", "Ge", "Ge", "Ge", "Ge", "Ge", "Ge", "Ge", "Ge", "Ge", "Ge", "Ge", "Ge", "Ge", "Ge", "Ge", "Ge", "Ge", "Ge", "Ge", "Ge", "Ge", "Ge", "Ge", "Ge", "Ge", "Ge", "Ge", "Ge", "Ge", "Ge", "Ge", "Ge", "Ge", "Ge", "Ge", "Ge", "Ge", "Ge", "Ge", "Ge", "Ge", "Ge", "Ti", "Ti", "Ge", "Ge", "Ti", "Ti", "Ti", "Ti", "Ti", "Ti", "Sb", "Sb", "Sb", "Sb", "Sb", "Sb", "Sb", "Sb", "Sb", "Sb", "Sb", "Sb", "Ti", "Ti", "Ti", "Ti", "Ti", "Ti", "Sb", "Sb", "Sb", "Sb", "Sb", "Sb", "Sb", "Sb", "Sb", "Sb", "Sb", "Sb", "Ti", "Ti", "Ti", "Ti", "Ti", "Ti", "Sb", "Sb", "Sb", "Sb", "Sb", "Sb", "Sb", "Sb", "Sb", "Sb", "Sb", "Sb", "Ti", "Ti", "Ti", "Ti", "Ti", "Ti"], "cartesian_positions_angstrom": [[-16.506, 3.865, -14.925], [-7.847, 1.171, -14.882], [-9.879, 3.99, -14.881], [-1.063, 1.098, -14.83], [-3.114, 4.011, -14.781], [-14.502, 1.08, -14.892], [-19.679, 3.915, -13.593], [-11.323, 1.057, -13.454], [-17.895, 1.04, -13.554], [-4.425, 1.13, -13.48], [-13.167, 3.939, -13.526], [-6.467, 4.14, -13.424], [-8.92, 2.662, -12.57], [-15.513, 5.236, -12.603], [-1.931, 2.718, -12.501], [-15.527, 2.466, -12.582], [-8.905, 5.469, -12.5], [-2.047, 5.508, -12.382], [-6.701, 1.375, -12.032], [-11.103, 3.826, -11.605], [-17.708, 3.916, -11.537], [-19.887, 1.263, -11.555], [-4.113, 3.655, -11.48], [-13.481, 1.093, -11.611], [-0.182, 4.483, -10.681], [-6.62, 3.69, -10.717], [-13.623, 3.869, -10.684], [-9.814, 1.687, -10.245], [-2.286, 1.722, -10.205], [-17.892, 1.816, -10.124], [-16.224, 5.594, -10.204], [-11.756, 0.074, -10.079], [-3.933, 5.595, -9.948], [-8.187, 5.527, -9.86], [-6.051, 1.122, -9.68], [-14.089, 2.702, -8.274], [-20.069, 4.316, -8.135], [-10.108, 2.778, -8.034], [-12.093, 4.282, -8.058], [-1.914, 2.772, -8.008], [-16.033, 4.302, -8.048], [-5.956, 2.882, -7.961], [-18.076, 2.912, -7.961], [-3.889, 4.215, -7.953], [-8.103, 4.126, -7.906], [-14.047, 1.419, -6.02], [-10.033, 1.419, -6.02], [-6.02, 1.419, -6.02], [-2.007, 1.419, -6.02], [-18.06, 1.419, -6.02], [-12.04, 0.0, -6.02], [-8.027, 0.0, -6.02], [-4.013, 0.0, -6.02], [0.0, 0.0, -6.02], [-16.053, 0.0, -6.02], [-12.04, 4.257, -4.013], [-8.027, 4.257, -4.013], [-4.013, 4.257, -4.013], [0.0, 4.257, -4.013], [-16.053, 4.257, -4.013], [-10.033, 2.838, -4.013], [-6.02, 2.838, -4.013], [-2.007, 2.838, -4.013], [-18.06, 2.838, -4.013], [-14.047, 2.838, -4.013], [-10.033, 1.419, -2.007], [-6.02, 1.419, -2.007], [-2.007, 1.419, -2.007], [-18.06, 1.419, -2.007], [-14.047, 1.419, -2.007], [-8.027, 0.0, -2.007], [-4.013, 0.0, -2.007], [0.0, 0.0, -2.007], [-16.053, 0.0, -2.007], [-12.04, 0.0, -2.007], [-8.027, 4.257, 0.0], [-4.013, 4.257, 0.0], [0.0, 4.257, 0.0], [-16.053, 4.257, 0.0], [-12.04, 4.257, 0.0], [-6.02, 2.838, 0.0], [-2.007, 2.838, 0.0], [-18.06, 2.838, 0.0], [-14.047, 2.838, 0.0], [-10.033, 2.838, 0.0], [-6.02, 1.419, 2.007], [-2.007, 1.419, 2.007], [-18.06, 1.419, 2.007], [-14.047, 1.419, 2.007], [-10.033, 1.419, 2.007], [-4.013, 0.0, 2.007], [0.0, 0.0, 2.007], [-16.053, 0.0, 2.007], [-12.04, 0.0, 2.007], [-8.027, 0.0, 2.007], [-4.013, 4.257, 4.013], [0.0, 4.257, 4.013], [-16.053, 4.257, 4.013], [-12.04, 4.257, 4.013], [-8.027, 4.257, 4.013], [-2.007, 2.838, 4.013], [-18.06, 2.838, 4.013], [-14.047, 2.838, 4.013], [-10.033, 2.838, 4.013], [-6.02, 2.838, 4.013], [-2.007, 1.419, 6.02], [-18.06, 1.419, 6.02], [-14.047, 1.419, 6.02], [-10.033, 1.419, 6.02], [-6.02, 1.419, 6.02], [0.0, 0.0, 6.02], [-16.053, 0.0, 6.02], [-12.04, 0.0, 6.02], [-8.027, 0.0, 6.02], [-4.013, 0.0, 6.02], [-16.059, 4.14, 7.913], [-6.016, 2.95, 7.914], [-20.066, 4.238, 7.999], [-2.015, 2.855, 8.001], [-3.999, 4.283, 8.008], [-18.08, 2.814, 8.005], [-8.107, 4.205, 7.983], [-13.965, 2.885, 7.99], [-11.993, 4.34, 8.163], [-10.082, 2.757, 8.158], [-6.01, 1.414, 9.752], [-16.07, 5.683, 9.746], [-2.038, 1.388, 9.945], [-20.051, 0.025, 9.946], [-4.01, 5.581, 10.063], [-18.08, 1.511, 10.054], [-7.985, 5.681, 9.904], [-14.088, 1.41, 9.918], [-12.051, 5.681, 10.361], [-10.01, 1.414, 10.348], [-6.583, 2.279, 11.968], [-15.495, 4.804, 11.954], [-6.947, 4.893, 11.977], [-15.178, 2.195, 11.971], [-19.957, 4.97, 12.262], [-2.139, 2.103, 12.264], [-17.897, 3.593, 12.581], [-4.195, 3.478, 12.598], [-17.56, 0.901, 12.515], [-4.524, 0.487, 12.538], [-12.353, 4.961, 12.887], [-9.675, 2.143, 12.855], [-7.586, 0.747, 13.966], [-14.48, 0.664, 13.943], [-1.016, 0.7, 14.101], [-14.362, 3.572, 13.983], [-7.706, 3.521, 14.003], [-1.014, 3.54, 14.118], [-10.066, 5.029, 14.446], [-11.994, 2.07, 14.378], [-18.743, 2.047, 14.881], [-3.352, 5.032, 14.907], [-5.283, 2.042, 14.932], [-16.789, 5.039, 14.907], [-15.453, 2.143, 16.197], [-6.624, 4.94, 16.227], [-8.74, 2.083, 16.195], [-13.332, 5.005, 16.18], [-20.038, 4.99, 16.301], [-2.054, 2.089, 16.307], [-4.347, 3.547, 17.314], [-17.737, 3.534, 17.277], [-11.034, 3.544, 17.12], [-4.352, 0.703, 17.363], [-17.731, 0.703, 17.328], [-11.034, 0.701, 17.158], [-20.085, 2.137, 18.362], [-13.367, 2.125, 18.214], [-6.717, 2.14, 18.302], [-2.001, 4.944, 18.374], [-15.364, 4.941, 18.264], [-8.705, 4.957, 18.244], [-3.351, 2.138, 19.682], [-16.71, 2.118, 19.61], [-10.037, 2.127, 19.546], [-5.367, 4.964, 19.663], [-18.741, 4.947, 19.651], [-12.036, 4.948, 19.542], [-7.714, 0.714, 20.649], [-1.009, 0.706, 20.708], [-14.363, 0.685, 20.607], [-7.707, 3.556, 20.642], [-1.006, 3.544, 20.709], [-14.372, 3.519, 20.605], [-3.358, 4.968, 21.761], [-16.703, 4.937, 21.672], [-10.045, 4.953, 21.662], [-5.368, 2.139, 21.738], [-18.725, 2.104, 21.695], [-12.043, 2.108, 21.64], [-6.704, 4.984, 23.042], [-20.07, 4.958, 23.055], [-13.371, 4.919, 22.96], [-8.747, 2.15, 22.988], [-2.002, 2.142, 23.072], [-15.373, 2.074, 22.964], [-11.062, 3.512, 24.047], [-4.349, 3.568, 24.114], [-17.7, 3.48, 24.017], [-11.064, 0.694, 24.023], [-4.342, 0.739, 24.097], [-17.704, 0.659, 24.025]]}}, {"contact_face": "(101)", "contact_strains_percent": [4.6, -2.1], "area_angstrom2": 91.1, "formula": "Ge113Sb35Ti19", "electron_barrier_eV": 0.55, "hole_barrier_eV": 0.11, "interface_energy_J_per_m2": 0.95, "k_mesh": [6, 2, 1], "largest_force_eV_per_angstrom": 0.056, "relaxation_settled": true, "thickest_mixed_layer_angstrom": 0.0, "contact_atoms": 54, "contact_atoms_over_3.6_angstrom_from_the_semiconductors": 35, "structure_from_the_learned_potential": {"lattice_angstrom": [[0.0, 5.676, 0.0], [-16.053, 0.0, 0.0], [3.955, 2.71, 41.923]], "species": ["Sb", "Sb", "Sb", "Ti", "Ti", "Ti", "Sb", "Sb", "Sb", "Sb", "Sb", "Sb", "Ti", "Ti", "Ti", "Sb", "Sb", "Ti", "Ge", "Ge", "Ge", "Ge", "Ge", "Ge", "Ge", "Ge", "Ge", "Ge", "Ge", "Ge", "Ge", "Ge", "Ge", "Ge", "Ge", "Ge", "Ge", "Ge", "Ge", "Ge", "Ge", "Ge", "Ge", "Ge", "Ge", "Ge", "Ge", "Ge", "Ge", "Ge", "Ge", "Ge", "Ge", "Ge", "Ge", "Ge", "Ge", "Ge", "Ge", "Ge", "Ge", "Ge", "Ge", "Ge", "Ge", "Ge", "Ge", "Ge", "Ge", "Ge", "Ge", "Ge", "Ge", "Ge", "Ge", "Ge", "Ge", "Ge", "Ge", "Ge", "Ge", "Ge", "Ge", "Ge", "Ge", "Ge", "Ge", "Ge", "Ge", "Ge", "Ge", "Ge", "Ge", "Ge", "Ge", "Ge", "Ge", "Ge", "Ge", "Ge", "Ge", "Ge", "Ge", "Ge", "Ge", "Ge", "Ge", "Ge", "Ge", "Ge", "Ge", "Ge", "Ge", "Ge", "Ge", "Ge", "Ge", "Ge", "Ge", "Ge", "Ge", "Ge", "Ge", "Ge", "Ge", "Ge", "Ge", "Ge", "Ge", "Ge", "Ge", "Sb", "Sb", "Sb", "Sb", "Ti", "Ti", "Ti", "Sb", "Sb", "Sb", "Sb", "Sb", "Ti", "Ti", "Ti", "Sb", "Sb", "Sb", "Sb", "Sb", "Sb", "Ti", "Ti", "Ti", "Sb", "Sb", "Sb", "Sb", "Sb", "Sb", "Ti", "Ti", "Ti", "Sb", "Sb", "Sb"], "cartesian_positions_angstrom": [[-4.1, 3.678, -16.948], [-9.495, 5.549, -16.936], [-14.799, 1.821, -16.794], [-14.007, 4.574, -16.547], [-8.758, 2.7, -16.595], [-3.282, 0.812, -16.515], [-6.203, 0.981, -16.074], [-11.686, 2.86, -15.873], [-0.777, 4.728, -15.888], [-6.936, 4.013, -15.056], [-1.511, 2.233, -14.65], [-12.344, 0.1, -14.523], [-4.57, 2.615, -14.323], [-9.775, 4.357, -14.301], [-15.13, 0.654, -14.248], [-8.972, 1.401, -14.005], [-3.803, 5.627, -13.839], [-6.549, 0.291, -13.268], [-14.256, 2.625, -12.417], [-15.907, 4.546, -12.299], [-12.226, 4.173, -12.261], [-1.822, 2.972, -12.076], [-6.168, 2.682, -12.08], [-10.07, 2.881, -12.005], [-8.054, 4.311, -11.921], [-4.018, 4.043, -11.792], [-14.068, 1.511, -10.172], [-12.132, 5.641, -10.186], [-1.894, 1.389, -10.125], [-15.956, 5.634, -10.094], [-10.107, 1.392, -10.035], [-6.007, 1.4, -9.985], [-8.053, 0.045, -9.937], [-3.971, 5.691, -9.966], [-14.039, 2.82, -8.066], [-1.961, 2.803, -8.071], [-12.079, 4.301, -8.08], [-16.026, 4.263, -8.049], [-10.092, 2.846, -8.033], [-6.01, 2.855, -8.009], [-8.053, 4.233, -7.995], [-3.969, 4.234, -7.994], [-14.047, 1.419, -6.02], [-10.033, 1.419, -6.02], [-6.02, 1.419, -6.02], [-2.007, 1.419, -6.02], [-12.04, 0.0, -6.02], [-8.027, 0.0, -6.02], [-4.013, 0.0, -6.02], [0.0, 0.0, -6.02], [-12.04, 4.257, -4.013], [-8.027, 4.257, -4.013], [-4.013, 4.257, -4.013], [0.0, 4.257, -4.013], [-10.033, 2.838, -4.013], [-6.02, 2.838, -4.013], [-2.007, 2.838, -4.013], [-14.047, 2.838, -4.013], [-10.033, 1.419, -2.007], [-6.02, 1.419, -2.007], [-2.007, 1.419, -2.007], [-14.047, 1.419, -2.007], [-8.027, 0.0, -2.007], [-4.013, 0.0, -2.007], [0.0, 0.0, -2.007], [-12.04, 0.0, -2.007], [-8.027, 4.257, 0.0], [-4.013, 4.257, 0.0], [0.0, 4.257, 0.0], [-12.04, 4.257, 0.0], [-6.02, 2.838, 0.0], [-2.007, 2.838, 0.0], [-14.047, 2.838, 0.0], [-10.033, 2.838, 0.0], [-6.02, 1.419, 2.007], [-2.007, 1.419, 2.007], [-14.047, 1.419, 2.007], [-10.033, 1.419, 2.007], [-4.013, 0.0, 2.007], [0.0, 0.0, 2.007], [-12.04, 0.0, 2.007], [-8.027, 0.0, 2.007], [-4.013, 4.257, 4.013], [0.0, 4.257, 4.013], [-12.04, 4.257, 4.013], [-8.027, 4.257, 4.013], [-2.007, 2.838, 4.013], [-14.047, 2.838, 4.013], [-10.033, 2.838, 4.013], [-6.02, 2.838, 4.013], [-2.007, 1.419, 6.02], [-14.047, 1.419, 6.02], [-10.033, 1.419, 6.02], [-6.02, 1.419, 6.02], [0.0, 0.0, 6.02], [-12.04, 0.0, 6.02], [-8.027, 0.0, 6.02], [-4.013, 0.0, 6.02], [-8.01, 4.238, 7.999], [-12.054, 4.244, 8.007], [-10.038, 2.838, 8.018], [-14.068, 2.834, 8.036], [-0.02, 4.263, 8.046], [-5.989, 2.834, 8.044], [-2.019, 2.821, 8.058], [-4.002, 4.281, 8.074], [-8.004, 0.026, 9.955], [-12.066, 5.662, 10.002], [-10.045, 1.397, 10.002], [-14.065, 1.415, 10.051], [-5.991, 1.432, 10.079], [-0.018, 5.671, 10.074], [-2.019, 1.438, 10.114], [-4.007, 5.645, 10.159], [-8.043, 4.286, 11.923], [-10.028, 2.865, 11.96], [-12.055, 4.214, 11.978], [-14.062, 2.803, 12.088], [-16.017, 4.259, 12.091], [-6.043, 2.837, 12.122], [-1.973, 2.847, 12.152], [-4.018, 4.249, 12.251], [-12.033, 0.128, 13.821], [-8.272, 0.041, 13.884], [-1.905, 1.244, 14.02], [-10.112, 1.678, 14.08], [-14.087, 1.378, 14.118], [-6.156, 1.372, 14.138], [-15.977, 5.422, 14.253], [-3.978, 5.634, 14.337], [-8.656, 3.948, 15.615], [-6.105, 3.282, 16.233], [-11.404, 5.168, 16.291], [-0.913, 1.873, 16.424], [-13.587, 2.562, 16.564], [-5.274, 0.429, 16.603], [-10.534, 2.405, 16.694], [-15.984, 4.465, 16.748], [-2.792, 4.555, 17.072], [-8.235, 0.678, 17.192], [-3.491, 1.993, 18.258], [-14.207, 0.244, 18.304], [-9.006, 3.978, 18.608], [-11.885, 4.129, 18.891], [-6.466, 2.135, 18.867], [-1.102, 0.357, 18.866], [-5.66, 4.947, 19.216], [-11.022, 1.247, 19.294], [-0.278, 3.194, 19.298], [-13.826, 3.053, 20.641], [-8.494, 1.146, 20.692], [-3.135, 4.903, 20.576], [-2.292, 2.037, 20.976], [-12.995, 5.848, 21.036], [-7.614, 3.903, 21.083], [-15.882, 0.296, 21.44], [-10.563, 4.08, 21.488], [-5.191, 2.148, 21.423], [-0.576, 3.541, 22.783], [-11.305, 1.665, 22.845], [-5.959, 5.438, 22.786], [-3.528, 3.681, 23.205], [-14.184, 1.815, 23.271], [-8.864, 5.593, 23.298], [-2.65, 0.768, 23.541], [-13.347, 4.609, 23.699], [-8.059, 2.731, 23.704]]}, "structure_relaxed_in_r2scan": {"lattice_angstrom": [[0.0, 5.676, 0.0], [-16.053, 0.0, 0.0], [4.017, 2.641, 41.824]], "species": ["Sb", "Sb", "Sb", "Ti", "Ti", "Ti", "Sb", "Sb", "Sb", "Sb", "Sb", "Sb", "Ti", "Ti", "Ti", "Sb", "Sb", "Ti", "Ge", "Ge", "Ge", "Ge", "Ge", "Ge", "Ge", "Ge", "Ge", "Ge", "Ge", "Ge", "Ge", "Ge", "Ge", "Ge", "Ge", "Ge", "Ge", "Ge", "Ge", "Ge", "Ge", "Ge", "Ge", "Ge", "Ge", "Ge", "Ge", "Ge", "Ge", "Ge", "Ge", "Ge", "Ge", "Ge", "Ge", "Ge", "Ge", "Ge", "Ge", "Ge", "Ge", "Ge", "Ge", "Ge", "Ge", "Ge", "Ge", "Ge", "Ge", "Ge", "Ge", "Ge", "Ge", "Ge", "Ge", "Ge", "Ge", "Ge", "Ge", "Ge", "Ge", "Ge", "Ge", "Ge", "Ge", "Ge", "Ge", "Ge", "Ge", "Ge", "Ge", "Ge", "Ge", "Ge", "Ge", "Ge", "Ge", "Ge", "Ge", "Ge", "Ge", "Ge", "Ge", "Ge", "Ge", "Ge", "Ge", "Ge", "Ge", "Ge", "Ge", "Ge", "Ge", "Ge", "Ge", "Ge", "Ge", "Ge", "Ge", "Ge", "Ge", "Ge", "Ge", "Ge", "Ge", "Ge", "Ge", "Ge", "Ge", "Ge", "Ge", "Sb", "Sb", "Sb", "Sb", "Ti", "Ti", "Ti", "Sb", "Sb", "Sb", "Sb", "Sb", "Ti", "Ti", "Ti", "Sb", "Sb", "Sb", "Sb", "Sb", "Sb", "Ti", "Ti", "Ti", "Sb", "Sb", "Sb", "Sb", "Sb", "Sb", "Ti", "Ti", "Ti", "Sb", "Sb", "Sb"], "cartesian_positions_angstrom": [[-4.085, 3.685, -16.912], [-9.448, 5.541, -16.937], [-14.776, 1.808, -16.783], [-13.976, 4.554, -16.523], [-8.756, 2.679, -16.556], [-3.26, 0.811, -16.443], [-6.197, 1.036, -16.043], [-11.73, 2.883, -15.763], [-0.804, 4.741, -15.861], [-6.915, 4.006, -15.053], [-1.474, 2.227, -14.635], [-12.246, 0.008, -14.479], [-4.46, 2.644, -14.318], [-9.692, 4.373, -14.284], [-15.082, 0.618, -14.27], [-8.995, 1.432, -13.915], [-3.826, 5.67, -13.766], [-6.599, 0.302, -13.301], [-14.27, 2.56, -12.404], [-15.874, 4.534, -12.29], [-12.272, 4.141, -12.185], [-1.828, 2.983, -12.057], [-6.17, 2.669, -12.116], [-10.054, 2.943, -11.934], [-8.029, 4.325, -11.885], [-4.029, 4.024, -11.745], [-14.08, 1.492, -10.138], [-12.135, 5.642, -10.155], [-1.908, 1.377, -10.13], [-15.973, 5.615, -10.074], [-10.102, 1.389, -10.019], [-6.003, 1.422, -9.978], [-8.041, 0.053, -9.912], [-3.989, 5.698, -9.949], [-14.042, 2.822, -8.057], [-1.979, 2.799, -8.072], [-12.074, 4.29, -8.065], [-16.042, 4.249, -8.038], [-10.09, 2.843, -8.025], [-6.008, 2.872, -8.0], [-8.057, 4.232, -7.986], [-3.971, 4.241, -7.988], [-14.047, 1.419, -6.02], [-10.033, 1.419, -6.02], [-6.02, 1.419, -6.02], [-2.007, 1.419, -6.02], [-12.04, 0.0, -6.02], [-8.027, 0.0, -6.02], [-4.013, 0.0, -6.02], [0.0, 0.0, -6.02], [-12.04, 4.257, -4.013], [-8.027, 4.257, -4.013], [-4.013, 4.257, -4.013], [0.0, 4.257, -4.013], [-10.033, 2.838, -4.013], [-6.02, 2.838, -4.013], [-2.007, 2.838, -4.013], [-14.047, 2.838, -4.013], [-10.033, 1.419, -2.007], [-6.02, 1.419, -2.007], [-2.007, 1.419, -2.007], [-14.047, 1.419, -2.007], [-8.027, 0.0, -2.007], [-4.013, 0.0, -2.007], [0.0, 0.0, -2.007], [-12.04, 0.0, -2.007], [-8.027, 4.257, 0.0], [-4.013, 4.257, 0.0], [0.0, 4.257, 0.0], [-12.04, 4.257, 0.0], [-6.02, 2.838, 0.0], [-2.007, 2.838, 0.0], [-14.047, 2.838, 0.0], [-10.033, 2.838, 0.0], [-6.02, 1.419, 2.007], [-2.007, 1.419, 2.007], [-14.047, 1.419, 2.007], [-10.033, 1.419, 2.007], [-4.013, 0.0, 2.007], [0.0, 0.0, 2.007], [-12.04, 0.0, 2.007], [-8.027, 0.0, 2.007], [-4.013, 4.257, 4.013], [0.0, 4.257, 4.013], [-12.04, 4.257, 4.013], [-8.027, 4.257, 4.013], [-2.007, 2.838, 4.013], [-14.047, 2.838, 4.013], [-10.033, 2.838, 4.013], [-6.02, 2.838, 4.013], [-2.007, 1.419, 6.02], [-14.047, 1.419, 6.02], [-10.033, 1.419, 6.02], [-6.02, 1.419, 6.02], [0.0, 0.0, 6.02], [-12.04, 0.0, 6.02], [-8.027, 0.0, 6.02], [-4.013, 0.0, 6.02], [-8.018, 4.239, 7.999], [-12.052, 4.247, 8.007], [-10.041, 2.839, 8.015], [-14.062, 2.838, 8.037], [-0.017, 4.262, 8.042], [-5.997, 2.844, 8.028], [-2.017, 2.827, 8.048], [-4.003, 4.277, 8.063], [-8.014, 0.028, 9.951], [-12.062, 5.666, 9.998], [-10.045, 1.401, 10.001], [-14.06, 1.407, 10.043], [-6.006, 1.429, 10.04], [-0.016, 5.679, 10.061], [-2.022, 1.437, 10.09], [-4.015, 5.663, 10.129], [-8.057, 4.303, 11.936], [-10.026, 2.853, 11.965], [-12.061, 4.2, 11.96], [-14.065, 2.79, 12.082], [-16.014, 4.257, 12.062], [-6.056, 2.86, 12.051], [-1.989, 2.872, 12.11], [-4.039, 4.272, 12.211], [-12.038, 0.08, 13.826], [-8.26, 0.044, 13.932], [-1.952, 1.263, 13.963], [-10.132, 1.656, 14.093], [-14.092, 1.345, 14.096], [-6.131, 1.402, 14.051], [-16.037, 5.432, 14.223], [-4.035, 5.671, 14.283], [-8.712, 3.861, 15.576], [-6.118, 3.236, 16.127], [-11.404, 5.238, 16.346], [-1.042, 1.934, 16.37], [-13.647, 2.545, 16.58], [-5.353, 0.353, 16.615], [-10.549, 2.402, 16.687], [-16.034, 4.466, 16.737], [-2.834, 4.636, 17.125], [-8.23, 0.776, 17.207], [-3.496, 1.963, 18.205], [-14.194, 0.209, 18.271], [-8.989, 3.996, 18.551], [-11.895, 4.119, 18.873], [-6.458, 2.195, 18.893], [-1.101, 0.398, 18.893], [-5.69, 4.987, 19.245], [-11.036, 1.254, 19.287], [-0.291, 3.206, 19.304], [-13.815, 3.017, 20.618], [-8.483, 1.124, 20.643], [-3.124, 4.898, 20.54], [-2.277, 2.02, 20.972], [-12.966, 5.813, 21.014], [-7.62, 3.888, 21.072], [-15.88, 0.316, 21.456], [-10.548, 4.06, 21.471], [-5.175, 2.152, 21.41], [-0.531, 3.524, 22.763], [-11.245, 1.603, 22.776], [-5.906, 5.399, 22.737], [-3.485, 3.666, 23.162], [-14.134, 1.782, 23.223], [-8.795, 5.56, 23.242], [-2.61, 0.744, 23.522], [-13.288, 4.559, 23.67], [-7.98, 2.683, 23.672]]}}, {"contact_face": "(101)", "contact_strains_percent": [6.4, -3.8], "area_angstrom2": 91.1, "formula": "Ge104Sb36Ti18", "electron_barrier_eV": 0.49, "hole_barrier_eV": 0.16, "interface_energy_J_per_m2": 0.86, "k_mesh": [4, 2, 1], "largest_force_eV_per_angstrom": 0.049, "relaxation_settled": true, "thickest_mixed_layer_angstrom": 0.0, "contact_atoms": 54, "contact_atoms_over_3.6_angstrom_from_the_semiconductors": 36, "structure_from_the_learned_potential": {"lattice_angstrom": [[4.013, 5.676, 0.0], [-12.04, 5.676, 0.0], [-0.371, 0.506, 39.734]], "species": ["Sb", "Sb", "Sb", "Ti", "Ti", "Ti", "Sb", "Sb", "Sb", "Sb", "Sb", "Sb", "Ti", "Ti", "Ti", "Sb", "Sb", "Sb", "Ge", "Ge", "Ge", "Ge", "Ge", "Ge", "Ge", "Ge", "Ge", "Ge", "Ge", "Ge", "Ge", "Ge", "Ge", "Ge", "Ge", "Ge", "Ge", "Ge", "Ge", "Ge", "Ge", "Ge", "Ge", "Ge", "Ge", "Ge", "Ge", "Ge", "Ge", "Ge", "Ge", "Ge", "Ge", "Ge", "Ge", "Ge", "Ge", "Ge", "Ge", "Ge", "Ge", "Ge", "Ge", "Ge", "Ge", "Ge", "Ge", "Ge", "Ge", "Ge", "Ge", "Ge", "Ge", "Ge", "Ge", "Ge", "Ge", "Ge", "Ge", "Ge", "Ge", "Ge", "Ge", "Ge", "Ge", "Ge", "Ge", "Ge", "Ge", "Ge", "Ge", "Ge", "Ge", "Ge", "Ge", "Ge", "Ge", "Ge", "Ge", "Ge", "Ge", "Ge", "Ge", "Ge", "Ge", "Ge", "Ge", "Ge", "Ge", "Ge", "Ge", "Ge", "Ge", "Ge", "Ge", "Ge", "Ge", "Ge", "Ge", "Ge", "Ge", "Ge", "Sb", "Sb", "Sb", "Ti", "Ti", "Ti", "Sb", "Sb", "Sb", "Sb", "Sb", "Sb", "Ti", "Ti", "Ti", "Sb", "Sb", "Sb", "Sb", "Sb", "Sb", "Ti", "Ti", "Ti", "Sb", "Sb", "Sb", "Sb", "Sb", "Sb", "Ti", "Ti", "Ti", "Sb", "Sb", "Sb"], "cartesian_positions_angstrom": [[-2.664, 1.66, -17.091], [-4.049, 7.359, -17.007], [-9.334, 7.323, -17.023], [-4.067, 4.253, -16.594], [1.286, 4.238, -16.643], [-5.427, 9.92, -16.451], [-8.088, 10.854, -16.208], [-1.345, 5.075, -16.118], [-6.713, 5.047, -15.845], [-0.022, 2.183, -14.943], [-1.357, 7.789, -14.926], [-6.719, 7.801, -14.66], [-2.699, 2.91, -14.492], [-9.378, 8.69, -14.442], [-3.982, 8.469, -14.247], [-4.073, 5.573, -14.089], [1.112, 5.619, -14.072], [-9.739, 5.718, -13.925], [-7.848, 10.084, -12.395], [-2.116, 8.446, -12.166], [-8.099, 4.409, -12.098], [-5.986, 8.456, -12.042], [-1.904, 2.828, -12.071], [1.956, 2.865, -12.02], [-4.076, 4.109, -11.946], [0.04, 4.387, -11.918], [-8.008, 11.309, -10.186], [-2.063, 7.109, -10.076], [-6.015, 7.034, -10.049], [-1.934, 1.45, -10.046], [-10.048, 7.114, -10.041], [-8.055, 5.685, -10.007], [-4.015, 5.627, -10.007], [0.012, 5.809, -9.973], [-8.028, 9.955, -8.091], [-6.04, 8.494, -8.054], [-2.026, 8.505, -8.041], [-10.03, 8.522, -8.03], [-1.966, 2.845, -8.023], [0.016, 4.294, -8.031], [-8.046, 4.24, -8.02], [-4.005, 4.225, -8.005], [-6.02, 7.095, -6.02], [-2.007, 7.095, -6.02], [-10.033, 7.095, -6.02], [-2.007, 1.419, -6.02], [-8.027, 5.676, -6.02], [-4.013, 5.676, -6.02], [0.0, 0.0, -6.02], [0.0, 5.676, -6.02], [-8.027, 4.257, -4.013], [-4.013, 4.257, -4.013], [-8.027, 9.932, -4.013], [0.0, 4.257, -4.013], [-6.02, 8.514, -4.013], [-6.02, 2.838, -4.013], [2.007, 2.838, -4.013], [-2.007, 2.838, -4.013], [-6.02, 7.095, -2.007], [-2.007, 7.095, -2.007], [-10.033, 7.095, -2.007], [-2.007, 1.419, -2.007], [-8.027, 5.676, -2.007], [-4.013, 5.676, -2.007], [0.0, 0.0, -2.007], [0.0, 5.676, -2.007], [-8.027, 4.257, 0.0], [-4.013, 4.257, 0.0], [-8.027, 9.932, 0.0], [0.0, 4.257, 0.0], [-6.02, 8.514, 0.0], [-6.02, 2.838, 0.0], [2.007, 2.838, 0.0], [-2.007, 2.838, 0.0], [-6.02, 7.095, 2.007], [-2.007, 7.095, 2.007], [-10.033, 7.095, 2.007], [-2.007, 1.419, 2.007], [-8.027, 5.676, 2.007], [-4.013, 5.676, 2.007], [0.0, 0.0, 2.007], [0.0, 5.676, 2.007], [-8.027, 4.257, 4.013], [-4.013, 4.257, 4.013], [-8.027, 9.932, 4.013], [0.0, 4.257, 4.013], [-6.02, 8.514, 4.013], [-6.02, 2.838, 4.013], [2.007, 2.838, 4.013], [-2.007, 2.838, 4.013], [-6.02, 7.095, 6.02], [-2.007, 7.095, 6.02], [-10.033, 7.095, 6.02], [-2.007, 1.419, 6.02], [-8.027, 5.676, 6.02], [-4.013, 5.676, 6.02], [0.0, 0.0, 6.02], [0.0, 5.676, 6.02], [-2.017, 2.871, 8.004], [-4.057, 4.251, 8.025], [-10.014, 8.533, 8.016], [-8.029, 4.251, 8.031], [-2.025, 8.475, 8.031], [0.018, 4.265, 8.04], [-8.007, 9.954, 8.053], [-6.019, 8.494, 8.089], [-2.022, 6.957, 9.971], [-2.007, 1.471, 10.007], [-10.003, 7.086, 9.999], [-8.01, 5.657, 10.045], [-4.089, 5.641, 10.052], [-0.005, 0.068, 10.044], [0.057, 5.661, 10.074], [-6.038, 7.14, 10.185], [-2.043, 8.374, 11.917], [-1.942, 2.988, 11.947], [-7.965, 4.227, 12.022], [-8.052, 10.0, 12.037], [-4.119, 4.256, 12.075], [-9.954, 8.379, 12.079], [0.114, 4.323, 12.166], [-6.195, 8.363, 12.4], [-8.335, 7.075, 13.914], [-3.124, 7.166, 14.071], [-1.956, 1.531, 14.091], [1.979, 4.308, 14.247], [-8.681, 4.096, 14.443], [-3.314, 4.204, 14.494], [-7.323, 10.662, 14.648], [-5.99, 4.927, 14.936], [-0.641, 4.996, 14.93], [0.701, 2.067, 15.843], [-0.653, 7.718, 16.11], [-5.949, 7.607, 16.203], [-8.613, 8.541, 16.443], [-3.289, 8.546, 16.636], [-1.949, 2.855, 16.592], [-8.725, 5.46, 17.02], [2.043, 5.423, 17.007], [-3.356, 5.447, 17.091], [-5.846, 4.71, 18.366], [-7.17, 10.389, 18.256], [-0.456, 4.7, 18.287], [-1.91, 7.304, 18.81], [-7.267, 7.318, 18.802], [-0.528, 1.631, 18.724], [-4.583, 8.186, 19.232], [-9.912, 8.177, 19.104], [-3.223, 2.487, 19.166], [-3.162, 5.132, 20.566], [-8.514, 5.117, 20.622], [2.211, 5.108, 20.498], [-0.465, 5.988, 20.919], [-5.859, 5.985, 21.005], [-11.161, 5.973, 20.928], [-5.938, 2.915, 21.446], [-7.247, 8.577, 21.476], [-0.545, 2.904, 21.366]]}, "structure_relaxed_in_r2scan": {"lattice_angstrom": [[4.013, 5.676, 0.0], [-12.04, 5.676, 0.0], [-0.411, 0.546, 39.637]], "species": ["Sb", "Sb", "Sb", "Ti", "Ti", "Ti", "Sb", "Sb", "Sb", "Sb", "Sb", "Sb", "Ti", "Ti", "Ti", "Sb", "Sb", "Sb", "Ge", "Ge", "Ge", "Ge", "Ge", "Ge", "Ge", "Ge", "Ge", "Ge", "Ge", "Ge", "Ge", "Ge", "Ge", "Ge", "Ge", "Ge", "Ge", "Ge", "Ge", "Ge", "Ge", "Ge", "Ge", "Ge", "Ge", "Ge", "Ge", "Ge", "Ge", "Ge", "Ge", "Ge", "Ge", "Ge", "Ge", "Ge", "Ge", "Ge", "Ge", "Ge", "Ge", "Ge", "Ge", "Ge", "Ge", "Ge", "Ge", "Ge", "Ge", "Ge", "Ge", "Ge", "Ge", "Ge", "Ge", "Ge", "Ge", "Ge", "Ge", "Ge", "Ge", "Ge", "Ge", "Ge", "Ge", "Ge", "Ge", "Ge", "Ge", "Ge", "Ge", "Ge", "Ge", "Ge", "Ge", "Ge", "Ge", "Ge", "Ge", "Ge", "Ge", "Ge", "Ge", "Ge", "Ge", "Ge", "Ge", "Ge", "Ge", "Ge", "Ge", "Ge", "Ge", "Ge", "Ge", "Ge", "Ge", "Ge", "Ge", "Ge", "Ge", "Ge", "Sb", "Sb", "Sb", "Ti", "Ti", "Ti", "Sb", "Sb", "Sb", "Sb", "Sb", "Sb", "Ti", "Ti", "Ti", "Sb", "Sb", "Sb", "Sb", "Sb", "Sb", "Ti", "Ti", "Ti", "Sb", "Sb", "Sb", "Sb", "Sb", "Sb", "Ti", "Ti", "Ti", "Sb", "Sb", "Sb"], "cartesian_positions_angstrom": [[-2.643, 1.624, -17.023], [-4.018, 7.317, -16.983], [-9.313, 7.296, -16.965], [-4.056, 4.25, -16.572], [1.287, 4.25, -16.574], [-5.412, 9.889, -16.432], [-8.07, 10.826, -16.145], [-1.345, 5.096, -16.136], [-6.705, 5.038, -15.867], [0.005, 2.2, -14.858], [-1.34, 7.83, -14.882], [-6.688, 7.753, -14.639], [-2.706, 2.967, -14.419], [-9.353, 8.651, -14.414], [-4.006, 8.531, -14.256], [-3.884, 5.61, -14.052], [1.132, 5.655, -14.019], [-9.628, 5.653, -13.908], [-7.864, 10.127, -12.418], [-2.116, 8.476, -12.156], [-8.151, 4.326, -12.012], [-6.073, 8.448, -12.0], [-1.87, 2.869, -12.023], [1.917, 2.838, -12.021], [-4.079, 4.131, -11.921], [0.051, 4.417, -11.882], [-8.037, 11.29, -10.167], [-2.066, 7.126, -10.069], [-6.024, 7.001, -10.036], [-1.939, 1.465, -10.024], [-10.08, 7.093, -10.031], [-8.078, 5.67, -9.97], [-3.999, 5.63, -9.986], [0.009, 5.828, -9.945], [-8.035, 9.936, -8.078], [-6.046, 8.484, -8.049], [-2.03, 8.513, -8.035], [-10.043, 8.518, -8.026], [-1.968, 2.855, -8.013], [0.011, 4.301, -8.022], [-8.053, 4.229, -8.003], [-4.008, 4.225, -7.999], [-6.02, 7.095, -6.02], [-2.007, 7.095, -6.02], [-10.033, 7.095, -6.02], [-2.007, 1.419, -6.02], [-8.027, 5.676, -6.02], [-4.013, 5.676, -6.02], [0.0, 0.0, -6.02], [0.0, 5.676, -6.02], [-8.027, 4.257, -4.013], [-4.013, 4.257, -4.013], [-8.027, 9.932, -4.013], [0.0, 4.257, -4.013], [-6.02, 8.514, -4.013], [-6.02, 2.838, -4.013], [2.007, 2.838, -4.013], [-2.007, 2.838, -4.013], [-6.02, 7.095, -2.007], [-2.007, 7.095, -2.007], [-10.033, 7.095, -2.007], [-2.007, 1.419, -2.007], [-8.027, 5.676, -2.007], [-4.013, 5.676, -2.007], [0.0, 0.0, -2.007], [0.0, 5.676, -2.007], [-8.027, 4.257, 0.0], [-4.013, 4.257, 0.0], [-8.027, 9.932, 0.0], [0.0, 4.257, 0.0], [-6.02, 8.514, 0.0], [-6.02, 2.838, 0.0], [2.007, 2.838, 0.0], [-2.007, 2.838, 0.0], [-6.02, 7.095, 2.007], [-2.007, 7.095, 2.007], [-10.033, 7.095, 2.007], [-2.007, 1.419, 2.007], [-8.027, 5.676, 2.007], [-4.013, 5.676, 2.007], [0.0, 0.0, 2.007], [0.0, 5.676, 2.007], [-8.027, 4.257, 4.013], [-4.013, 4.257, 4.013], [-8.027, 9.932, 4.013], [0.0, 4.257, 4.013], [-6.02, 8.514, 4.013], [-6.02, 2.838, 4.013], [2.007, 2.838, 4.013], [-2.007, 2.838, 4.013], [-6.02, 7.095, 6.02], [-2.007, 7.095, 6.02], [-10.033, 7.095, 6.02], [-2.007, 1.419, 6.02], [-8.027, 5.676, 6.02], [-4.013, 5.676, 6.02], [0.0, 0.0, 6.02], [0.0, 5.676, 6.02], [-2.01, 2.87, 8.001], [-4.051, 4.241, 8.016], [-10.005, 8.541, 8.005], [-8.015, 4.252, 8.028], [-2.017, 8.469, 8.024], [0.025, 4.259, 8.038], [-7.999, 9.963, 8.051], [-6.01, 8.508, 8.08], [-2.015, 6.942, 9.95], [-2.018, 1.466, 9.99], [-9.979, 7.104, 9.977], [-7.979, 5.676, 10.036], [-4.079, 5.626, 10.032], [0.008, 0.095, 10.04], [0.062, 5.645, 10.075], [-6.007, 7.154, 10.17], [-2.054, 8.354, 11.887], [-1.937, 2.964, 11.929], [-7.934, 4.259, 12.029], [-7.967, 10.002, 12.007], [-4.146, 4.225, 12.036], [-9.902, 8.447, 12.022], [0.114, 4.296, 12.164], [-6.175, 8.324, 12.42], [-8.417, 7.122, 13.919], [-3.13, 7.12, 14.029], [-2.117, 1.487, 14.065], [2.015, 4.242, 14.267], [-8.69, 4.12, 14.428], [-3.297, 4.137, 14.432], [-7.343, 10.695, 14.648], [-6.009, 4.897, 14.872], [-0.649, 4.945, 14.892], [0.701, 2.059, 15.878], [-0.644, 7.68, 16.145], [-5.96, 7.622, 16.161], [-8.617, 8.56, 16.445], [-3.276, 8.522, 16.589], [-1.947, 2.846, 16.585], [-8.729, 5.475, 16.979], [2.028, 5.455, 16.996], [-3.358, 5.473, 17.037], [-5.872, 4.695, 18.278], [-7.154, 10.352, 18.272], [-0.465, 4.667, 18.293], [-1.917, 7.297, 18.784], [-7.279, 7.305, 18.761], [-0.538, 1.617, 18.724], [-4.594, 8.162, 19.209], [-9.922, 8.188, 19.073], [-3.235, 2.478, 19.153], [-3.174, 5.163, 20.501], [-8.528, 5.129, 20.581], [2.197, 5.154, 20.446], [-0.48, 6.022, 20.868], [-5.872, 6.025, 20.929], [-11.172, 6.013, 20.893], [-5.946, 2.976, 21.36], [-7.284, 8.641, 21.382], [-0.538, 2.947, 21.376]]}}, {"contact_face": "(101)", "contact_strains_percent": [2.4, -6.3], "area_angstrom2": 113.9, "formula": "Ge130Sb51Ti28", "electron_barrier_eV": 0.54, "hole_barrier_eV": 0.11, "interface_energy_J_per_m2": 0.95, "k_mesh": [6, 2, 1], "largest_force_eV_per_angstrom": 0.118, "relaxation_settled": true, "thickest_mixed_layer_angstrom": 0.0, "contact_atoms": 79, "contact_atoms_over_3.6_angstrom_from_the_semiconductors": 58, "structure_from_the_learned_potential": {"lattice_angstrom": [[0.0, 5.676, 0.0], [-20.067, 0.0, 0.0], [4.206, -0.53, 41.598]], "species": ["Sb", "Sb", "Sb", "Sb", "Ti", "Ti", "Ti", "Ti", "Sb", "Sb", "Sb", "Sb", "Sb", "Sb", "Sb", "Sb", "Ti", "Ti", "Ti", "Ti", "Sb", "Sb", "Ge", "Ge", "Ge", "Ge", "Ge", "Ge", "Ge", "Ge", "Ge", "Ge", "Ge", "Ge", "Ge", "Ge", "Ge", "Ge", "Ge", "Ge", "Ge", "Ge", "Ge", "Ge", "Ge", "Ge", "Ge", "Ge", "Ge", "Ge", "Ge", "Ge", "Ge", "Ge", "Ge", "Ge", "Ge", "Ge", "Ge", "Ge", "Ge", "Ge", "Ge", "Ge", "Ge", "Ge", "Ge", "Ge", "Ge", "Ge", "Ge", "Ge", "Ge", "Ge", "Ge", "Ge", "Ge", "Ge", "Ge", "Ge", "Ge", "Ge", "Ge", "Ge", "Ge", "Ge", "Ge", "Ge", "Ge", "Ge", "Ge", "Ge", "Ge", "Ge", "Ge", "Ge", "Ge", "Ge", "Ge", "Ge", "Ge", "Ge", "Ge", "Ge", "Ge", "Ge", "Ge", "Ge", "Ge", "Ge", "Ge", "Ge", "Ge", "Ge", "Ge", "Ge", "Ge", "Ge", "Ge", "Ge", "Ge", "Ge", "Ge", "Ge", "Ge", "Ge", "Ge", "Ge", "Ge", "Ge", "Ge", "Ge", "Ge", "Ge", "Ge", "Ge", "Ge", "Ge", "Ge", "Ge", "Ge", "Ge", "Ge", "Ge", "Ge", "Ge", "Ge", "Ge", "Ge", "Ge", "Ge", "Ge", "Sb", "Sb", "Ti", "Ti", "Ti", "Ti", "Sb", "Sb", "Sb", "Sb", "Sb", "Sb", "Sb", "Ti", "Ti", "Ti", "Ti", "Sb", "Sb", "Sb", "Sb", "Sb", "Sb", "Sb", "Sb", "Ti", "Ti", "Ti", "Ti", "Sb", "Sb", "Sb", "Sb", "Sb", "Sb", "Sb", "Sb", "Ti", "Ti", "Ti", "Ti", "Sb", "Sb", "Sb", "Sb", "Sb", "Sb", "Sb", "Sb", "Ti", "Ti", "Ti", "Ti", "Sb", "Sb", "Sb", "Sb"], "cartesian_positions_angstrom": [[-14.122, 4.07, -16.993], [-19.075, 5.504, -16.893], [-4.114, 1.229, -16.831], [-9.214, 2.666, -16.692], [-16.775, 4.031, -16.575], [-1.755, 5.409, -16.472], [-11.912, 2.551, -16.45], [-6.881, 1.168, -16.391], [-0.988, 2.64, -15.911], [-6.138, 4.059, -15.818], [-15.958, 1.232, -15.905], [-11.259, 5.374, -15.76], [-18.377, 2.598, -14.747], [-3.525, 4.0, -14.689], [-8.709, 5.566, -14.429], [-13.537, 1.357, -14.338], [-17.737, 5.48, -14.289], [-2.794, 1.203, -14.245], [-13.564, 4.224, -14.23], [-7.932, 2.651, -14.12], [-0.378, 5.647, -13.83], [-5.591, 1.072, -13.76], [-16.088, 4.495, -12.357], [-10.031, 2.671, -12.339], [-11.908, 4.337, -12.271], [-17.984, 2.861, -12.083], [-2.097, 2.5, -12.041], [-14.09, 2.933, -12.043], [-5.997, 3.053, -11.999], [-8.166, 4.314, -11.983], [-3.839, 4.303, -11.966], [-0.129, 3.969, -11.847], [-12.004, 5.666, -10.166], [-10.063, 1.502, -10.147], [-16.02, 5.626, -10.141], [-18.042, 1.336, -10.099], [-14.037, 1.41, -10.094], [-6.023, 1.506, -10.045], [-8.053, 0.105, -10.021], [-0.015, 5.593, -9.986], [-4.029, 0.052, -9.974], [-1.994, 1.364, -9.915], [-12.043, 4.299, -8.084], [-10.059, 2.842, -8.065], [-18.028, 2.788, -8.071], [-16.036, 4.257, -8.071], [-14.028, 2.832, -8.059], [-8.053, 4.278, -8.048], [-6.048, 2.853, -8.006], [-4.034, 4.251, -8.016], [-1.999, 2.855, -7.992], [-20.026, 4.219, -7.982], [-14.047, 1.419, -6.02], [-10.033, 1.419, -6.02], [-6.02, 1.419, -6.02], [-2.007, 1.419, -6.02], [-18.06, 1.419, -6.02], [-12.04, 0.0, -6.02], [-8.027, 0.0, -6.02], [-4.013, 0.0, -6.02], [0.0, 0.0, -6.02], [-16.053, 0.0, -6.02], [-12.04, 4.257, -4.013], [-8.027, 4.257, -4.013], [-4.013, 4.257, -4.013], [0.0, 4.257, -4.013], [-16.053, 4.257, -4.013], [-10.033, 2.838, -4.013], [-6.02, 2.838, -4.013], [-2.007, 2.838, -4.013], [-18.06, 2.838, -4.013], [-14.047, 2.838, -4.013], [-10.033, 1.419, -2.007], [-6.02, 1.419, -2.007], [-2.007, 1.419, -2.007], [-18.06, 1.419, -2.007], [-14.047, 1.419, -2.007], [-8.027, 0.0, -2.007], [-4.013, 0.0, -2.007], [0.0, 0.0, -2.007], [-16.053, 0.0, -2.007], [-12.04, 0.0, -2.007], [-8.027, 4.257, 0.0], [-4.013, 4.257, 0.0], [0.0, 4.257, 0.0], [-16.053, 4.257, 0.0], [-12.04, 4.257, 0.0], [-6.02, 2.838, 0.0], [-2.007, 2.838, 0.0], [-18.06, 2.838, 0.0], [-14.047, 2.838, 0.0], [-10.033, 2.838, 0.0], [-6.02, 1.419, 2.007], [-2.007, 1.419, 2.007], [-18.06, 1.419, 2.007], [-14.047, 1.419, 2.007], [-10.033, 1.419, 2.007], [-4.013, 0.0, 2.007], [0.0, 0.0, 2.007], [-16.053, 0.0, 2.007], [-12.04, 0.0, 2.007], [-8.027, 0.0, 2.007], [-4.013, 4.257, 4.013], [0.0, 4.257, 4.013], [-16.053, 4.257, 4.013], [-12.04, 4.257, 4.013], [-8.027, 4.257, 4.013], [-2.007, 2.838, 4.013], [-18.06, 2.838, 4.013], [-14.047, 2.838, 4.013], [-10.033, 2.838, 4.013], [-6.02, 2.838, 4.013], [-2.007, 1.419, 6.02], [-18.06, 1.419, 6.02], [-14.047, 1.419, 6.02], [-10.033, 1.419, 6.02], [-6.02, 1.419, 6.02], [0.0, 0.0, 6.02], [-16.053, 0.0, 6.02], [-12.04, 0.0, 6.02], [-8.027, 0.0, 6.02], [-4.013, 0.0, 6.02], [-14.045, 2.888, 7.99], [-12.002, 4.275, 8.007], [-9.988, 2.858, 8.014], [-0.05, 4.242, 8.043], [-18.108, 2.826, 8.045], [-4.004, 4.247, 8.042], [-7.987, 4.27, 8.044], [-16.09, 4.261, 8.056], [-5.998, 2.816, 8.043], [-2.027, 2.781, 8.089], [-14.088, 1.43, 9.934], [-11.991, 0.123, 9.937], [-18.154, 1.365, 10.039], [-9.929, 1.494, 10.051], [-16.084, 0.041, 10.052], [-7.985, 5.652, 10.088], [-6.007, 1.416, 10.081], [-4.011, 5.599, 10.106], [-0.088, 5.551, 10.127], [-2.034, 1.403, 10.184], [-11.95, 4.224, 11.794], [-14.074, 2.919, 11.854], [-9.832, 2.98, 12.065], [-18.186, 2.696, 12.109], [-3.99, 4.055, 12.09], [-6.111, 2.74, 12.174], [-0.22, 4.128, 12.241], [-15.724, 4.765, 12.285], [-7.873, 4.563, 12.319], [-2.153, 2.395, 12.517], [-19.16, 0.636, 13.632], [-13.315, 5.653, 13.587], [-1.95, 5.659, 13.97], [-7.267, 1.135, 13.924], [-12.392, 2.722, 14.022], [-17.529, 4.114, 14.084], [-4.836, 5.534, 14.195], [-9.968, 1.374, 14.266], [-15.205, 2.659, 14.525], [-5.623, 2.961, 15.484], [-10.644, 4.358, 15.651], [-15.797, 0.118, 15.758], [-0.713, 1.573, 16.009], [-3.387, 1.402, 16.116], [-13.422, 4.296, 16.186], [-8.324, 2.866, 16.224], [-18.479, 0.065, 16.387], [-2.527, 4.208, 16.387], [-7.61, -0.004, 16.509], [-17.804, 2.917, 16.622], [-12.668, 1.467, 16.636], [-5.147, 0.067, 17.897], [-0.196, 4.328, 18.045], [-15.251, 2.948, 17.963], [-10.147, 1.494, 17.926], [-9.429, 4.366, 18.402], [-4.43, 2.959, 18.361], [-19.484, 1.544, 18.571], [-14.487, 0.128, 18.432], [-7.129, 2.862, 18.863], [-2.171, 1.432, 18.861], [-17.2, 5.714, 18.962], [-12.167, 4.285, 18.831], [-7.773, 0.423, 20.231], [-2.803, 4.671, 20.246], [-17.848, 3.277, 20.33], [-12.809, 1.839, 20.205], [-10.5, 0.327, 20.613], [-5.5, 4.578, 20.655], [-0.522, 3.166, 20.712], [-15.542, 1.744, 20.671], [-9.747, 3.189, 21.074], [-4.762, 1.767, 21.125], [-19.845, 0.354, 21.198], [-14.783, 4.606, 21.102], [-7.274, 3.229, 22.497], [-2.316, 1.829, 22.534], [-17.331, 0.422, 22.522], [-12.292, 4.674, 22.42], [-11.545, 1.846, 22.889], [-6.545, 0.422, 22.991], [-1.589, 4.677, 23.005], [-16.569, 3.272, 22.965], [-9.256, 0.328, 23.341], [-4.302, 4.562, 23.486], [-19.32, 3.175, 23.434], [-14.254, 1.762, 23.357]]}, "structure_relaxed_in_r2scan": {"lattice_angstrom": [[0.0, 5.676, 0.0], [-20.067, 0.0, 0.0], [4.261, -0.505, 41.457]], "species": ["Sb", "Sb", "Sb", "Sb", "Ti", "Ti", "Ti", "Ti", "Sb", "Sb", "Sb", "Sb", "Sb", "Sb", "Sb", "Sb", "Ti", "Ti", "Ti", "Ti", "Sb", "Sb", "Ge", "Ge", "Ge", "Ge", "Ge", "Ge", "Ge", "Ge", "Ge", "Ge", "Ge", "Ge", "Ge", "Ge", "Ge", "Ge", "Ge", "Ge", "Ge", "Ge", "Ge", "Ge", "Ge", "Ge", "Ge", "Ge", "Ge", "Ge", "Ge", "Ge", "Ge", "Ge", "Ge", "Ge", "Ge", "Ge", "Ge", "Ge", "Ge", "Ge", "Ge", "Ge", "Ge", "Ge", "Ge", "Ge", "Ge", "Ge", "Ge", "Ge", "Ge", "Ge", "Ge", "Ge", "Ge", "Ge", "Ge", "Ge", "Ge", "Ge", "Ge", "Ge", "Ge", "Ge", "Ge", "Ge", "Ge", "Ge", "Ge", "Ge", "Ge", "Ge", "Ge", "Ge", "Ge", "Ge", "Ge", "Ge", "Ge", "Ge", "Ge", "Ge", "Ge", "Ge", "Ge", "Ge", "Ge", "Ge", "Ge", "Ge", "Ge", "Ge", "Ge", "Ge", "Ge", "Ge", "Ge", "Ge", "Ge", "Ge", "Ge", "Ge", "Ge", "Ge", "Ge", "Ge", "Ge", "Ge", "Ge", "Ge", "Ge", "Ge", "Ge", "Ge", "Ge", "Ge", "Ge", "Ge", "Ge", "Ge", "Ge", "Ge", "Ge", "Ge", "Ge", "Ge", "Ge", "Ge", "Ge", "Ge", "Sb", "Sb", "Ti", "Ti", "Ti", "Ti", "Sb", "Sb", "Sb", "Sb", "Sb", "Sb", "Sb", "Ti", "Ti", "Ti", "Ti", "Sb", "Sb", "Sb", "Sb", "Sb", "Sb", "Sb", "Sb", "Ti", "Ti", "Ti", "Ti", "Sb", "Sb", "Sb", "Sb", "Sb", "Sb", "Sb", "Sb", "Ti", "Ti", "Ti", "Ti", "Sb", "Sb", "Sb", "Sb", "Sb", "Sb", "Sb", "Sb", "Ti", "Ti", "Ti", "Ti", "Sb", "Sb", "Sb", "Sb"], "cartesian_positions_angstrom": [[-14.133, 4.023, -16.906], [-19.072, 5.452, -16.875], [-4.086, 1.196, -16.814], [-9.187, 2.623, -16.653], [-16.787, 3.968, -16.516], [-1.736, 5.366, -16.43], [-11.896, 2.517, -16.381], [-6.838, 1.128, -16.33], [-0.937, 2.642, -15.828], [-6.109, 4.027, -15.785], [-15.935, 1.168, -15.844], [-11.231, 5.36, -15.71], [-18.336, 2.51, -14.638], [-3.492, 3.964, -14.649], [-8.691, 5.58, -14.352], [-13.485, 1.357, -14.266], [-17.768, 5.399, -14.28], [-2.794, 1.165, -14.23], [-13.547, 4.228, -14.165], [-7.909, 2.609, -14.095], [-0.39, 5.635, -13.778], [-5.599, 1.02, -13.721], [-16.04, 4.549, -12.339], [-10.07, 2.649, -12.316], [-11.894, 4.348, -12.207], [-17.989, 2.968, -12.0], [-2.106, 2.474, -12.031], [-14.087, 2.933, -12.008], [-6.01, 3.054, -12.014], [-8.227, 4.291, -11.966], [-3.855, 4.252, -11.92], [-0.173, 3.978, -11.782], [-12.01, 5.666, -10.116], [-10.059, 1.486, -10.12], [-16.016, 5.651, -10.118], [-18.052, 1.345, -10.089], [-14.029, 1.425, -10.049], [-6.041, 1.522, -10.05], [-8.042, 0.091, -10.01], [-0.037, 5.616, -9.966], [-4.059, 0.059, -9.968], [-2.017, 1.362, -9.894], [-12.041, 4.287, -8.057], [-10.049, 2.845, -8.056], [-18.036, 2.802, -8.065], [-16.045, 4.261, -8.064], [-14.034, 2.851, -8.036], [-8.042, 4.271, -8.036], [-6.045, 2.851, -8.0], [-4.045, 4.252, -8.013], [-2.007, 2.866, -7.99], [-20.031, 4.225, -7.976], [-14.047, 1.419, -6.02], [-10.033, 1.419, -6.02], [-6.02, 1.419, -6.02], [-2.007, 1.419, -6.02], [-18.06, 1.419, -6.02], [-12.04, 0.0, -6.02], [-8.027, 0.0, -6.02], [-4.013, 0.0, -6.02], [0.0, 0.0, -6.02], [-16.053, 0.0, -6.02], [-12.04, 4.257, -4.013], [-8.027, 4.257, -4.013], [-4.013, 4.257, -4.013], [0.0, 4.257, -4.013], [-16.053, 4.257, -4.013], [-10.033, 2.838, -4.013], [-6.02, 2.838, -4.013], [-2.007, 2.838, -4.013], [-18.06, 2.838, -4.013], [-14.047, 2.838, -4.013], [-10.033, 1.419, -2.007], [-6.02, 1.419, -2.007], [-2.007, 1.419, -2.007], [-18.06, 1.419, -2.007], [-14.047, 1.419, -2.007], [-8.027, 0.0, -2.007], [-4.013, 0.0, -2.007], [0.0, 0.0, -2.007], [-16.053, 0.0, -2.007], [-12.04, 0.0, -2.007], [-8.027, 4.257, 0.0], [-4.013, 4.257, 0.0], [0.0, 4.257, 0.0], [-16.053, 4.257, 0.0], [-12.04, 4.257, 0.0], [-6.02, 2.838, 0.0], [-2.007, 2.838, 0.0], [-18.06, 2.838, 0.0], [-14.047, 2.838, 0.0], [-10.033, 2.838, 0.0], [-6.02, 1.419, 2.007], [-2.007, 1.419, 2.007], [-18.06, 1.419, 2.007], [-14.047, 1.419, 2.007], [-10.033, 1.419, 2.007], [-4.013, 0.0, 2.007], [0.0, 0.0, 2.007], [-16.053, 0.0, 2.007], [-12.04, 0.0, 2.007], [-8.027, 0.0, 2.007], [-4.013, 4.257, 4.013], [0.0, 4.257, 4.013], [-16.053, 4.257, 4.013], [-12.04, 4.257, 4.013], [-8.027, 4.257, 4.013], [-2.007, 2.838, 4.013], [-18.06, 2.838, 4.013], [-14.047, 2.838, 4.013], [-10.033, 2.838, 4.013], [-6.02, 2.838, 4.013], [-2.007, 1.419, 6.02], [-18.06, 1.419, 6.02], [-14.047, 1.419, 6.02], [-10.033, 1.419, 6.02], [-6.02, 1.419, 6.02], [0.0, 0.0, 6.02], [-16.053, 0.0, 6.02], [-12.04, 0.0, 6.02], [-8.027, 0.0, 6.02], [-4.013, 0.0, 6.02], [-14.051, 2.888, 7.999], [-12.014, 4.263, 8.0], [-10.013, 2.838, 8.024], [-0.058, 4.239, 8.034], [-18.118, 2.835, 8.02], [-4.026, 4.238, 8.025], [-8.012, 4.254, 8.042], [-16.1, 4.258, 8.057], [-6.015, 2.808, 8.036], [-2.043, 2.785, 8.078], [-14.103, 1.416, 9.948], [-12.02, 0.091, 9.94], [-18.184, 1.392, 10.017], [-9.953, 1.472, 10.074], [-16.112, 0.063, 10.035], [-8.007, 5.632, 10.08], [-6.032, 1.404, 10.064], [-4.047, 5.574, 10.09], [-0.102, 5.556, 10.117], [-2.067, 1.367, 10.136], [-11.992, 4.189, 11.791], [-14.161, 2.952, 11.834], [-9.833, 3.01, 12.038], [-18.204, 2.798, 12.036], [-4.036, 3.978, 12.034], [-6.155, 2.702, 12.172], [-0.265, 4.12, 12.228], [-15.73, 4.823, 12.29], [-7.878, 4.591, 12.343], [-2.175, 2.332, 12.469], [-19.059, 0.677, 13.523], [-13.294, 5.678, 13.603], [-1.845, 5.66, 13.957], [-7.259, 1.112, 13.957], [-12.37, 2.772, 14.014], [-17.556, 4.142, 14.08], [-4.755, 5.564, 14.12], [-9.965, 1.406, 14.246], [-15.179, 2.705, 14.5], [-5.584, 3.007, 15.487], [-10.592, 4.371, 15.615], [-15.772, 0.121, 15.72], [-0.658, 1.596, 15.893], [-3.36, 1.517, 16.157], [-13.392, 4.309, 16.172], [-8.31, 2.934, 16.217], [-18.495, 0.105, 16.352], [-2.491, 4.286, 16.376], [-7.582, 0.062, 16.54], [-17.834, 2.924, 16.585], [-12.65, 1.474, 16.623], [-5.131, 0.138, 17.905], [-0.21, 4.402, 18.056], [-15.253, 2.964, 17.937], [-10.154, 1.543, 17.923], [-9.414, 4.407, 18.394], [-4.406, 3.013, 18.361], [-19.472, 1.587, 18.528], [-14.46, 0.151, 18.41], [-7.109, 2.902, 18.846], [-2.141, 1.499, 18.865], [-17.182, 5.732, 18.892], [-12.144, 4.309, 18.811], [-7.736, 0.426, 20.192], [-2.765, 4.697, 20.219], [-17.811, 3.276, 20.251], [-12.773, 1.839, 20.158], [-10.466, 0.327, 20.568], [-5.465, 4.583, 20.63], [-0.481, 3.18, 20.676], [-15.503, 1.749, 20.608], [-9.697, 3.176, 21.016], [-4.713, 1.753, 21.066], [-19.791, 0.358, 21.13], [-14.745, 4.596, 21.035], [-7.252, 3.242, 22.467], [-2.293, 1.868, 22.5], [-17.293, 0.436, 22.463], [-12.259, 4.665, 22.359], [-11.501, 1.838, 22.835], [-6.506, 0.414, 22.935], [-1.53, 4.689, 22.938], [-16.522, 3.27, 22.887], [-9.211, 0.323, 23.283], [-4.254, 4.578, 23.415], [-19.269, 3.184, 23.358], [-14.215, 1.754, 23.289]]}}], "notes_on_the_results": {"notes": ["at hole barriers under 0.02 eV the Fermi level is inside r²SCAN's own valence band, whose holes may hold the barrier up", "the search could add or remove atoms at the chemical potentials given, as if from a reservoir, and the interface energy includes what that gained; had the two crystals been their only source, with pure elements left over, the same cells would give 1.10 J/m², or less if those elements reacted in turn"]}, "run_times": ["structure search with the learned potential PET-MAD, 6 runs (158 to 209 atoms): 608 to 1,286 s each on 16 vCPUs (AMD EPYC, Intel Xeon).", "r²SCAN relaxation in our DFT code, 2 runs (207 to 209 atoms): 422 to 616 s each on 60 vCPUs (AMD EPYC, Intel Xeon).", "r²SCAN single point in our DFT code (207 atoms): 1,421 s on 60 vCPUs (Intel Xeon).", "r²SCAN relaxation in our DFT code, 2 runs (158 to 167 atoms): 348 to 379 s each on 16 vCPUs (AMD EPYC).", "r²SCAN single point in our DFT code, 3 runs (158 to 209 atoms): 109 to 374 s each on 60 vCPUs (AMD EPYC, Intel Xeon)."]}